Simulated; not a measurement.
{"formula": "LaCuO2", "space_group": "R-3m", "property": "core-level binding energy in X-ray photoemission", "of": {"line": "Cu 2p3/2"}, "method": {"name": "HSE06 without the valence electrons' spin–orbit coupling, with a core electron taken out of one atom in a supercell of 64 atoms, and the valence electrons relaxed (ΔSCF)", "program": "dft", "known_error": "In our tests without moments, this calculation in HSE06 put 15 measured lines of elements past Ti too low by 0.4 to 2.8 eV, so only differences between one element's crystals should be set against measurements."}, "notes": ["The hole leaves the supercell charged. The DFT code adds 0.43 eV for its periodic images, with the electrons' permittivity of 4.2 to 4.8 that it gives in r²SCAN.", "Counted from the valence band's top, an energy tells as much of that top as of the atom's charge, and a spectrum that is counted from the Fermi level would lie higher.", "The energies are the calculation's own, with no measured line to set their scale. In the supercell, the DFT code's search for a lower state of the electrons was off. Satellites, vibrations and surfaces are left out.", "The remaining notes are on the crystal's structure and ground state.", "r²SCAN binds monovalent Cu in oxides too weakly against divalent Cu and the metal, by about 0.1 eV for each Cu atom in our test against measurement. So it makes Cu₂O unstable against CuO and Cu, though the real one is stable.", "r²SCAN puts Cu's and Ag's filled d levels too high, so such a compound's gap is typically 0.8 to 1.5 eV too narrow, and can close."], "structure": {"cell": {"a": 3.852, "c": 16.89}, "sites": [["La", "3a", 0, 0, 0], ["Cu", "3b", 0, 0, 0.5], ["O", "6c", 0, 0, 0.3937]], "relaxed_in": "r²SCAN", "starting_structure": "a measured one from the Crystallography Open Database"}, "values": {"binding_energy_from_the_valence_band_top_eV": 929.22, "counted_from": "the valence band's top"}, "ground_state": {"method": "r²SCAN", "program": "dft", "energy_above_hull_meV_per_atom": 19, "magnetic_order": "none"}, "notes_on_the_results": {"notes": ["The same calculation in plain r²SCAN gives 935.30 eV. Part of that difference is the core's own, and alike in all of the element's crystals.", "The energies include +0.05 eV, by which a finer search of the k-points moves their zero in the ground state's own functional."]}, "run_times": {"this_property": ["HSE06 single point (4 atoms, 64 k-points): 14 s on 16 vCPUs (AMD EPYC).", "r²SCAN DFPT permittivity and Born charges with their ground state (4 atoms, 256 k-points, 256-point k-mesh for the field's response in a reduced basis): 2.3 min on 4 vCPUs (Intel Xeon).", "pydefect, image-charge correction: 2 s on 4 vCPUs (AMD EPYC).", "HSE06 ΔSCF core-level binding energy from a ground state and a spin-polarised core-hole run (64 atoms, 4 k-points): 19 min on 16 vCPUs (AMD EPYC).", "r²SCAN single point (4 atoms, 64 k-points): 3 s on 4 vCPUs (Intel Xeon).", "r²SCAN ΔSCF core-level binding energy from a ground state and a spin-polarised core-hole run (64 atoms, 4 k-points): 71 s on 16 vCPUs (Intel Xeon).", "Together these used 5.7 vCPU-hours."]}}